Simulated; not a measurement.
{"title": "the dangling bond of (*Si)(*SiH)₂Si• taking F from ClF₃, on Si(110), with one H on each top Si atom", "sort": "a dangling bond's halogenation", "process": "chemical etching, by neutral molecules or atoms in a vacuum, with no ions, light or solvent", "equation": "(*Si)(*SiH)₂Si• + ClF₃(g) → (*Si)(*SiH)₂SiF + ClF₂(g)", "notation": "A star marks an atom that is bound to the rest of the solid, a dot a dangling bond, and (g) one molecule or atom in the gas.", "surface": "Si(110), with one H on each top Si atom. On the reacting Si atom, H was taken off, which leaves a dangling bond.", "molecules": ["ClF₃, chlorine trifluoride"], "series": [{"series": "A dangling bond takes a halogen from a molecule (the surface: Si(110), with one H on each top Si atom; the site: 1; the atom's end groups: none; the atom's bonds to the solid: 3)", "what_changes": "the etchant", "here": "ClF₃"}, {"series": "A dangling bond takes a halogen from a molecule (the etchant: ClF₃; the atom's end groups: none; the atom's bonds to the solid: 3)", "what_changes": "the surface and its site", "here": "Si(110), with one H on each top Si atom; site 1; (*Si)(*SiH)₂Si"}], "method": {"slab": "The slab was cut from the bulk crystal, with 5 atomic layers and an H-capped back. The lowest layer and its H are held. For this record DFT relaxed all but the 24 held atoms of the slab's 83 (Si₆₀H₂₃), in a periodic cell of 11.53 by 10.87 Å at 90° (1.25 nm²) that is 27.5 Å high. The cell's sides and the held atoms' places were set beforehand, with our DFT code, another plane-wave PAW code.", "dft": "Plane-wave PAW DFT in VASP 6.6.1, with a cutoff of 500 eV, a 2×2 mesh of k-points shifted from Γ by 0.5 and 0.5 of a step, Gaussian smearing of 0.01 eV and a dipole correction. Each gas is one molecule in a box, at the same cutoff. The PAW datasets are VASP's Cl_h, F_GW_new, H_GW and Si, whose projectors are applied in real space on slabs. Structures were converged on r²SCAN+rVV10's own forces, to 0.03 eV/Å unless a doubt says otherwise, by our optimiser, in which a learned potential only chooses the next point. Each energy is then a single point from a fresh start, with its total moment held at a whole number. Where a closed shell on a slab had orbitals that polarise easily, or a narrow gap, a start with opposed moments was tried too, and a triplet if that won, if the gap was narrow or, in r²SCAN+rVV10, if one atom had filled and empty levels close together. A molecule with a small gap was tried at other total moments. Other methods began from r²SCAN+rVV10's moments, and on a slab kept an open shell's total. The lowest state is given, and that search can miss a lower one. The values in HSE06-D3(BJ), rev-vdW-DF2 and RPBE are such single points on r²SCAN+rVV10's structures, and not those methods' own minima or saddles. RPBE has no dispersion term, so can put a state that dispersion binds, as it does a large adsorbed molecule, far too high. Short launches in RPBE start each run, seed its spins, and print the charges of r²SCAN+rVV10's orbitals, which they then hold still. Their energies and forces, of which VASP can warn, aren't used. HSE06's exact exchange is on VASP's coarser grid (PRECFOCK = Fast), which by an estimate puts about 1% of such cases off by 0.02 to 0.05 eV, or over 10% of a small value.", "search": "Paths were searched with the potential PET-MAD (PET-MAD-S 1.6, learned from r²SCAN without spin), with D3(BJ) added. From 2 choices of reacting atoms it relaxed 80 poses with the bonds half made, tried to climb from 10 of them to saddles, and drove the bonds from 10 other starts, and found 7 paths, repeats included. One of the lowest paths was then tried in DFT. A lower path, or another reaction altogether, may exist. Any barrier between the gas and the path's start wasn't searched for in DFT. Beside those counts, a second search from 23 new starts, with another learned potential, offered DFT no further path. The lowest product was also sought by a second search, from new starts.", "clusters": "A value “on a cluster” is the slab's in HSE06-D3(BJ), plus the named method's less HSE06-D3(BJ)'s on H15ClF3Si7, which is cut from each structure around the reacting atoms, with H on its 13 cut bonds. A gas is its own cluster. Those runs are PySCF's, all-electron and scalar-relativistic (X2C), with density fitting and no counterpoise correction. The functionals are in x2c-TZVPPall with added diffuse functions, and the VV10 and rVV10 terms are evaluated on densities that were converged without them. Whatever the cluster leaves out, such as most of a molecule's binding by dispersion, stays the hybrid's. As a test of the cut, the change from r²SCAN+rVV10 to HSE06-D3(BJ) in the reaction energy differs by 0.09 eV between cluster and slab, or 2% of that value. In six steps of deposition, ωB97M-V's values on a cluster lay a mean 0.07 eV (6%) from its values on the whole slab in our DFT code, mostly binding more, and 0.19 eV (25%) for one adsorption.", "zero_point_terms": "They are harmonic, from the vibrations of 10 atoms at and around the reacting bonds, with all the others held. DFT's are from central differences of 0.03 Å, which soften the turning of an X–H, so that a free H₂'s or HF's reads up to about 200i cm⁻¹. "}, "known_errors": ["For five abstractions of H from silanes and germane by H or Br atoms in the gas, whose measured activation energies are 0.03 to 0.22 eV, r²SCAN+rVV10 and HSE06-D3(BJ) gave no barrier, and CCSD(T) on r²SCAN+rVV10's paths was 67% too low, so all missed our mark. These checks, and any counts of repeated searches, are from calculations in our DFT code, another code. The quickest 26 of 28 steps that were searched afresh in both codes had the same sort of outcome, though in one a search found only a part of the path. Their r²SCAN+rVV10 barriers and other energies differed by a mean 0.018 eV (under 2%), and by at most 0.05 eV but for two reaction energies (0.13 and 0.28 eV), whose searches probably found different products. The other 2 weren't compared.", "In a random 44 steps with a whole barrier, a harder search from another seed moved that by a mean 0.04 eV (3%), and lowered no highest saddle by over 0.05 eV, but in two it found only a barrier 0.3 or 0.5 eV (5 or 48%) higher. Of eight with a partial or stray path, it lowered one by 1.05 eV (75% of those barriers' mean). Of 11 with no barrier, it gave a saddle in one. ", "Energies are electronic ones, extrapolated to no smearing, with no zero-point, thermal or entropy terms and no spin–orbit coupling. They hold for this slab and coverage, and the slab's size wasn't varied for this case."], "doubts": ["Semilocal DFT spreads an unpaired electron too widely, which usually lowers a radical's barriers, and can remove them.", "Some of these results are doubtful; see the notes after them."], "reacting_bonds": {"mechanism_searched": "The reacting Si atom takes F from the molecule, whose rest leaves as a radical.", "site_and_mechanism": "directly", "bonds_to_form": ["Si49–F86"], "bonds_to_break": ["F86–Cl84"]}, "outcome": "No barrier was found along this path. DFT followed it downhill to the reacted state. It starts 0.28 eV below the reactants apart, with the gas's nearest atom 3.3 Å from one of the surface's. The step's largest rise is from the path's end to the products apart.", "values": [{"quantity": "barrier from the path's start to its end", "definition": "No saddle was found, in r²SCAN+rVV10. The other methods didn't test that.", "eV": {"r²SCAN+rVV10": 0.0}}, {"quantity": "largest rise, with further reactions", "definition": "Each method's own largest rise from one state to a later one, between the reactants and the products, among the states that it calculated. In r²SCAN+rVV10 it's from the path's end to the products apart. It isn't that of the equation as written, since other bonds have changed too (in the path's end, Si49–F87 formed, and Si46–Si49 and Cl84–F87 parted).", "eV": {"r²SCAN+rVV10": 2.55, "HSE06-D3(BJ)": 2.67, "rev-vdW-DF2": 2.28, "RPBE": 1.93, "ωB97M-V on a cluster": 3.03}, "agreement": "The slab's 3 methods with dispersion span 0.39 eV, or 15% of r²SCAN+rVV10's value.", "zero_point_term_to_add_eV": {"r²SCAN+rVV10": -0.05}}, {"quantity": "reaction energy", "definition": "The energy of the products apart less that of the reactants apart. It's negative where the step releases energy. The surface after was relaxed from this path's end, and may not be in its lowest form.", "eV": {"r²SCAN+rVV10": -3.72, "HSE06-D3(BJ)": -3.63, "rev-vdW-DF2": -3.6, "RPBE": -3.55, "ωB97M-V on a cluster": -3.78}, "agreement": "The slab's 3 methods with dispersion agree on the sign, and span 0.12 eV, or 3% of r²SCAN+rVV10's value. RPBE, without dispersion, has the same sign as r²SCAN+rVV10.", "zero_point_term_to_add_eV": {"r²SCAN+rVV10": -0.03}}, {"quantity": "reaction energy before anything leaves, with further reactions", "definition": "The energy of the path's end less that of the reactants apart. It isn't that of the equation as written, since other bonds have changed too (in the path's end, Si49–F87 formed, and Si46–Si49 and Cl84–F87 parted).", "eV": {"r²SCAN+rVV10": -6.27, "HSE06-D3(BJ)": -6.3, "rev-vdW-DF2": -5.88, "RPBE": -5.48, "ωB97M-V on a cluster": -6.81}, "agreement": "The slab's 3 methods with dispersion agree on the sign, and span 0.42 eV, or 7% of r²SCAN+rVV10's value. RPBE, without dispersion, has the same sign as r²SCAN+rVV10.", "zero_point_term_to_add_eV": {"r²SCAN+rVV10": 0.02}}, {"quantity": "desorption energy of what leaves, with further reactions", "definition": "The energy of the products apart less that of the path's end. It includes the surface's relaxation afterwards, and no barrier to it was searched for. It isn't that of the equation as written, since other bonds have changed too (in the path's end, Si49–F87 formed, and Si46–Si49 and Cl84–F87 parted).", "eV": {"r²SCAN+rVV10": 2.55, "HSE06-D3(BJ)": 2.67, "rev-vdW-DF2": 2.28, "RPBE": 1.93, "ωB97M-V on a cluster": 3.03}, "agreement": "The slab's 3 methods with dispersion agree on the sign, and span 0.39 eV, or 15% of r²SCAN+rVV10's value. RPBE, without dispersion, has the same sign as r²SCAN+rVV10.", "zero_point_term_to_add_eV": {"r²SCAN+rVV10": -0.05}}], "notes": ["A separate search over sites and conformers found no product of this equation alone that lies more than 0.05 eV below this path's."], "states": {"about": "All of these are r²SCAN+rVV10's, unless a key names another method. An atom's number is its place in the cell, and a bonded neighbour is any atom within about 1.3 times the sum of the covalent radii, which at a saddle can be a mere contact. Energies count from the surface before the step, with any arriving gas far away. Stiff vibrations are the harmonic ones above 1300 cm⁻¹, of the atoms around the reacting bonds alone. An atom's moment is that within its Voronoi cell. A slab's gap and edges are those of the whole thin slab at its k-points, surface states and underside included, so they aren't the material's own. Those points omit Γ, so they can overstate even the slab's gap, and serve only to compare states. Where a molecule has no bound empty level, its LUMO is a state of its box. The dipole is the whole cell's, and is positive where its positive end is on top. Bader's charges are left out where their basins were doubtful, and on a slab with covalent bonds between like atoms, where their signs can mislead. Hirshfeld's are on another scale, and are usually several times smaller. ", "in_order": [{"state": "the surface before the step", "is": "a minimum", "stiff_vibrations_per_cm": [2150, 2152], "bonded_neighbours_Å": {"Si49": "Si58 2.33, Si56 2.33, Si46 2.33"}, "hirshfeld_charges_e": {"Si49": 0.02}, "moments_muB": {"cell": 1.0, "Si49": 0.66}, "gap_eV": {"r²SCAN+rVV10": 1.21, "HSE06-D3(BJ)": 1.57}, "band_edges_from_the_vacuum_eV": {"r²SCAN+rVV10": {"highest_filled": -5.07, "lowest_empty": -3.87}, "HSE06-D3(BJ)": {"highest_filled": -5.28, "lowest_empty": -3.71}}, "dipole_e_Å": -0.01}, {"state": "the arriving gas", "is": "a molecule of ClF₃", "lengths_Å": {"F86–Cl84": 1.61}, "bonded_neighbours_Å": {"Cl84": "F86 1.61, F85 1.72, F87 1.72", "F86": "Cl84 1.61"}, "hirshfeld_charges_e": {"Cl84": 0.46, "F86": -0.05}, "homo_lumo_gap_eV": {"r²SCAN+rVV10": 3.45, "HSE06-D3(BJ)": 5.15}}, {"state": "the path's start", "is": "no minimum, but the point from which DFT's free relaxation began, as the potential's search placed it", "energy_eV": -0.28, "lengths_Å": {"Si49–F86": 3.25, "F86–Cl84": 1.83}}, {"state": "the path's end", "is": "a minimum", "energy_eV": -6.27, "lengths_Å": {"Si49–F86": 1.61, "F86–Cl84": 3.59}, "stiff_vibrations_per_cm": [2138, 2143], "bonded_neighbours_Å": {"Si49": "F86 1.61, F87 1.62, Si58 2.35, Si56 2.35", "Cl84": "F85 1.64", "F86": "Si49 1.61"}, "hirshfeld_charges_e": {"Si49": 0.31, "Cl84": 0.12, "F86": -0.18}, "moments_muB": {"cell": 1.0, "Si46": 0.59}, "gap_eV": {"r²SCAN+rVV10": 1.11, "HSE06-D3(BJ)": 1.48}, "dipole_e_Å": -0.34, "other_bonds_since_the_reactants": "Si49–F87 formed, and Si46–Si49 and Cl84–F87 parted"}, {"state": "the surface after the step", "is": "a minimum", "lengths_Å": {"Si49–F86": 1.62}, "stiff_vibrations_per_cm": [2148, 2150], "bonded_neighbours_Å": {"Si49": "F86 1.62, Si58 2.34, Si56 2.34, Si46 2.35", "F86": "Si49 1.62"}, "hirshfeld_charges_e": {"Si49": 0.18, "F86": -0.19}, "gap_eV": {"r²SCAN+rVV10": 2.08, "HSE06-D3(BJ)": 2.51}, "band_edges_from_the_vacuum_eV": {"r²SCAN+rVV10": {"highest_filled": -5.45, "lowest_empty": -3.37}, "HSE06-D3(BJ)": {"highest_filled": -5.7, "lowest_empty": -3.18}}, "dipole_e_Å": -0.1}, {"state": "the leaving gas", "is": "a molecule of ClF₂", "bonded_neighbours_Å": {"Cl84": "F85 1.72, F87 1.72"}, "hirshfeld_charges_e": {"Cl84": 0.3}, "moments_muB": {"molecule": 1.0, "Cl84": 0.53, "F85": 0.24, "F87": 0.24}, "homo_lumo_gap_eV": {"r²SCAN+rVV10": 1.22, "HSE06-D3(BJ)": 2.7}}]}, "structures": {"about": "Positions in Å of the reacting groups and the atoms that hold them, with the vacuum along +z. The minima and saddles are r²SCAN+rVV10's. The slab is periodic in its plane, so two bonded atoms may be printed a cell apart.", "the path's start": "Si46 5.77 2.71 13.01; Si49 5.77 4.20 14.83; Si56 3.82 5.45 14.93; Si58 7.72 5.45 14.93; Cl84 5.69 4.79 19.79; F85 6.15 3.23 20.39; F86 5.79 4.16 18.08; F87 5.23 6.34 19.12", "the path's end": "Si46 5.77 2.67 12.85; Si49 5.77 4.68 15.78; Si56 3.74 5.54 14.95; Si58 7.80 5.54 14.95; Cl84 7.95 4.39 18.44; F85 9.41 3.87 18.97; F86 5.76 3.08 15.91; F87 5.77 5.13 17.34"}, "notes_on_the_results": {"doubts": ["By the path's end, Si49–F87 formed, and Si46–Si49 and Cl84–F87 parted too. The equation doesn't show that, and the energies include it.", "The relaxation of the leaving gas ran out of steps, with a largest force of 0.06 eV/Å."]}, "run_times": ["search for the step's paths with the learned potential PET-MAD and D3(BJ) (87 atoms): 1,291 s on 16 vCPUs (AMD EPYC).", "starts for a second search with the learned potential PET-MAD and D3(BJ) (87 atoms): 312 s on 8 vCPUs (AMD EPYC).", "searches for saddles and their ends with a learned potential, and not DFT (87 atoms): 116 s on one shared H100.", "search for the lowest product with the learned potential PET-MAD and D3(BJ) (87 atoms): 122 s on 16 vCPUs (AMD EPYC).", "first guesses at the step's saddles with the learned potential PET-MAD and D3(BJ) (87 atoms): 302 s on 16 vCPUs (AMD EPYC).", "relaxations with a learned potential, and not DFT (84 atoms): 8 s on one shared H100.", "checks of the proposed structures with the learned potential PET-MAD and D3(BJ) (87 atoms): 27 s on 8 vCPUs (AMD EPYC).", "single points of a molecule or a capped cluster in HSE06-D3(BJ), ωB97M-V, r²SCAN+rVV10, in a triple-zeta basis, in PySCF, 4 runs (3 to 23 atoms): 24 to 473 s each on 8 vCPUs (AMD EPYC, Intel Xeon).", "single points of a molecule or a capped cluster in HSE06-D3(BJ), ωB97M-V, r²SCAN+rVV10, in a triple-zeta basis, in PySCF (26 atoms): 768 s on 16 vCPUs (AMD EPYC)."]}